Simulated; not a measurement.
{"formula": "SrEuAg2Sb2", "space_group": "P-3m1", "property": "Mössbauer parameters", "of": {"nucleus": "121Sb"}, "method": {"name": "r²SCAN+rVV10", "program": "dft", "known_error": "In our tests its isomer shifts missed 16 measured ones by 0.5 mm/s on average, and its quadrupole couplings missed 83 measured ones of various elements, three of them Sb's, by 10% in the median."}, "notes": ["The parameters are for atoms at rest. Velocities are for the γ ray of 37.13 keV. The coupling is eQVzz, for the ground level's tabulated quadrupole moment Q of −543 mb (Stone, IAEA, INDC(NDS)-0833, 2021).", "The hyperfine field rests on the calculated magnetic order, leaves out its orbital and dipolar parts, and isn't given as a value. At Sb in Pd₂MnSb it was 15% too large (Phys. Rev. C 13, OSTI 7362589).", "The isomer shift is against InSb, from the density at the nucleus by a straight line that is fitted to the measured shifts of 16 sites. In our tests that line put InSb itself at +0.47 mm/s, and not at zero. How well it ranks similar crystals hasn't been tested.", "Spin–orbit coupling is left out, which can move the gradients at and beside Eu and Sb. In our tests it moved some heavy elements' by next to nothing, and Bi's in Bi₂Se₃ by over half.", "The gradients are those of the magnetic state, whose order, uneven filling of the orbitals or slight distortion can give a site a gradient or an asymmetry that the structure's symmetry forbids.", "The remaining notes are on the crystal's structure and ground state.", "r²SCAN can make the volume of a compound of divalent Eu 5% too small."], "caution": "The crystal's structure or ground state is in some doubt; see the notes after the results.", "structure": {"cell": {"a": 4.751, "c": 8.368}, "sites": [["Sr", "1a", 0, 0, 0], ["Eu", "1b", 0, 0, 0.5], ["Ag", "2d", "1/3", "2/3", 0.2623], ["Sb", "2d", "1/3", "2/3", 0.7437]], "relaxed_in": "r²SCAN+rVV10", "starting_structure": "a calculated one from the Open Quantum Materials Database"}, "values": {"sites": {"Sb": {"isomer_shift_mm_per_s": 1.71, "quadrupole_coupling_mm_per_s": 5.93, "Vzz_1e21_V_per_m2": -13.5, "asymmetry": 0, "Vzz_axis": "along c", "contact_hyperfine_field_T": null}}}, "ground_state": {"method": "r²SCAN+rVV10", "program": "dft", "energy_above_hull_meV_per_atom": 2, "magnetic_order": "antiferromagnetic", "kind_of_order_is_decided_in_this_method": false}, "notes_on_the_results": {"notes": ["At Sb the calculation gives a contact hyperfine field of size 7.3 T.", "By Löwdin's projections, Sb's valence shell holds 1.51 s and 4.05 p electrons, of which the p orbital along the axis of Vzz holds 1.44 electrons, and the two across it 1.30 each on average. These counts move charge from anions to cations, so they compare only between sites with like neighbours, and to about 0.03 electron. In our tests an imbalance of under 0.2 electron followed the gradient poorly. In a few test crystals an s electron was worth about −19 mm/s of shift, and a p electron +1.", "The remaining notes are on the crystal's structure and ground state.", "The magnetic order is undecided, since the lowest states are too close to rank with confidence.", "r²SCAN puts europium's filled 4f states too high, which often closes a gap. In that functional the crystal's electrons nearly fill whole bands, so the real one may well be a semiconductor.", "Spin–orbit coupling takes the ground state's density of states at the Fermi level from 0.09 to 0.22 per eV per atom.", "r²SCAN+rVV10 can choose the wrong magnetic order in a metal."]}, "run_times": {"this_property": ["r²SCAN+rVV10 single point with electric field gradients, 2 runs (12 atoms, spin-polarised): 21 s (324 k-points) and 45 s (784 k-points) on 16 vCPUs.", "r²SCAN+rVV10 single point (12 atoms, 324 k-points, spin-polarised): 31 s on 16 vCPUs (Intel Xeon).", "Together these used 26 vCPU-minutes."]}}